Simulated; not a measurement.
{"series": "Nb on Sb's site in different crystals", "what_changes": "the host, in order of its band gap", "about": "These values are gathered from the members' own records, and the series may have further members that aren't given here. A pair of members is compared in the methods that have both. The methods disagree on it if two put it in opposite orders, each by more than any stated margin, and it's otherwise too close to tell if one is within that margin. Signs are counted likewise. A percentage is null where the mean size is within the margin. Agreement between methods doesn't show that they're right.", "quantities": [{"quantity": "the donor level, at which it stops being positive, in eV below the conduction-band bottom", "methods_and_checks": ["Each member is one guest atom in a supercell at one k-point, corrected for the cell's size, and usually by a larger cell in r²SCAN, which in narrow gaps has four. With VASP its structures were searched for in PBEsol and relaxed in r²SCAN, with rVV10 where that is named. The hybrids HSE06 and DD-RSH-CAM, in our DFT code, start mainly from those and from each other's, and r²SCAN's levels are set against HSE06's band edges, so the three aren't independent. Spin–orbit coupling is left out. Where an element has several sites, members may be on different ones. A value that isn't settled is left out, and the members' own records have further doubts. On 104 measured levels r²SCAN was 14% of the gap off on average, which passed our mark. It missed on 3d metals on a site and in Ge. On 105 measured levels HSE06 was 13% of the gap off on average, which passed our mark. It missed on 3d metals on a site, on interstitials and in Ge. On 98 measured levels DD-RSH-CAM was 16% of the gap off on average, which passed our mark. It missed on 3d metals on a site, on interstitials, in Ge, on single acceptors, on interstitial hydrogen and on 3d metals. The tests of the method as it's run here weren't blind: the calculation, and our rules for which values count, were refined after results on those cases had been seen, though nothing was fitted to them. In earlier blind tests against measurement, all three passed our mark on hydrogen and missed it on single donors, and r²SCAN passed it on 3d metals and missed it on single acceptors. A level in the gap is never negative, so the tally of signs says nothing here."], "members": [{"member": "Sb2Te3 (R-3m)", "r²SCAN+rVV10": 0.27, "HSE06": 0.37, "DD-RSH-CAM": 0.28}, {"member": "BiSbTe3 (P2/m)", "r²SCAN+rVV10": 0.29, "HSE06": 0.37, "DD-RSH-CAM": 0.32}, {"member": "Sb2S3 (Pnma)", "r²SCAN+rVV10": 0.49, "HSE06": 0.57, "DD-RSH-CAM": 0.58}], "agreement": {"margin": 0.05, "all methods": {"on_each_member's_sign": {"agree": 3, "disagree": 0}, "on_each_pair's_order": {"agree": 2, "disagree": 0, "too_close_to_tell": 1}}, "HSE06 against r²SCAN+rVV10": {"on_each_member's_sign": {"agree": 3, "disagree": 0}, "on_each_pair's_order": {"agree": 2, "disagree": 0, "too_close_to_tell": 1}, "mean_difference": 0.0867, "mean_absolute_difference_as_percent_of_the_mean_size": 24.8, "mean_absolute_difference_in_changes_between_members_as_percent_of_their_mean_size": 9.1}, "DD-RSH-CAM against r²SCAN+rVV10": {"on_each_member's_sign": {"agree": 3, "disagree": 0}, "on_each_pair's_order": {"agree": 2, "disagree": 0, "too_close_to_tell": 1}, "mean_difference": 0.0433, "mean_absolute_difference_as_percent_of_the_mean_size": 12.4, "mean_absolute_difference_in_changes_between_members_as_percent_of_their_mean_size": 36.4}}}, {"quantity": "the acceptor level, at which it turns negative, in eV above the valence-band top", "methods_and_checks": ["Each member is one guest atom in a supercell at one k-point, corrected for the cell's size, and usually by a larger cell in r²SCAN, which in narrow gaps has four. With VASP its structures were searched for in PBEsol and relaxed in r²SCAN, with rVV10 where that is named. The hybrids HSE06 and DD-RSH-CAM, in our DFT code, start mainly from those and from each other's, and r²SCAN's levels are set against HSE06's band edges, so the three aren't independent. Spin–orbit coupling is left out. Where an element has several sites, members may be on different ones. A value that isn't settled is left out, and the members' own records have further doubts. On 104 measured levels r²SCAN was 14% of the gap off on average, which passed our mark. It missed on 3d metals on a site and in Ge. On 105 measured levels HSE06 was 13% of the gap off on average, which passed our mark. It missed on 3d metals on a site, on interstitials and in Ge. On 98 measured levels DD-RSH-CAM was 16% of the gap off on average, which passed our mark. It missed on 3d metals on a site, on interstitials, in Ge, on single acceptors, on interstitial hydrogen and on 3d metals. The tests of the method as it's run here weren't blind: the calculation, and our rules for which values count, were refined after results on those cases had been seen, though nothing was fitted to them. In earlier blind tests against measurement, all three passed our mark on hydrogen and missed it on single donors, and r²SCAN passed it on 3d metals and missed it on single acceptors. A level in the gap is never negative, so the tally of signs says nothing here."], "members": [{"member": "Sb2Te3 (R-3m)", "note": "None was found in HSE06 and DD-RSH-CAM. None is counted, though there may be one, in r²SCAN+rVV10."}, {"member": "BiSbTe3 (P2/m)", "r²SCAN+rVV10": 0.52, "HSE06": 0.55, "DD-RSH-CAM": 0.41}, {"member": "Sb2S3 (Pnma)", "note": "It is (0/−2) in each method.", "r²SCAN+rVV10": 1.44, "HSE06": 1.49, "DD-RSH-CAM": 1.47}], "agreement": {"margin": 0.05, "all methods": {"on_each_member's_sign": {"agree": 2, "disagree": 0}, "on_each_pair's_order": {"agree": 1, "disagree": 0}}, "HSE06 against r²SCAN+rVV10": {"on_each_member's_sign": {"agree": 2, "disagree": 0}, "on_each_pair's_order": {"agree": 1, "disagree": 0}, "mean_difference": 0.04, "mean_absolute_difference_as_percent_of_the_mean_size": 4.1, "mean_absolute_difference_in_changes_between_members_as_percent_of_their_mean_size": 2.2}, "DD-RSH-CAM against r²SCAN+rVV10": {"on_each_member's_sign": {"agree": 2, "disagree": 0}, "on_each_pair's_order": {"agree": 1, "disagree": 0}, "mean_difference": -0.04, "mean_absolute_difference_as_percent_of_the_mean_size": 7.1, "mean_absolute_difference_in_changes_between_members_as_percent_of_their_mean_size": 15.2}}}, {"quantity": "formation energy from the elements at 0 K, with the Fermi level in mid-gap, in eV", "methods_and_checks": ["The guest comes from its element at 0 K, and any atom that it replaces returns to its own, so no compound limits their chemical potentials. The Fermi level is in the middle of HSE06's gap, and each method has its own lowest charge there. The elements have r²SCAN's structures and magnetic orders in each method, but for weak moments and moves worth under 0.05 eV, and any change that r²SCAN found in a larger supercell is added in each. Unless it's noted otherwise, the r²SCAN and rev-vdW-DF2 values are VASP's, shifted by our DFT code's difference from it on single points in r²SCAN. The HSE06 value comes from the same code and supercells as its levels, with no dispersion forces. The rev-vdW-DF2 value comes from single points in VASP on r²SCAN's structures and spins, at each charge within 0.5 eV of the lowest in r²SCAN. HSE06's and rev-vdW-DF2's formation energies haven't been checked against measurements."], "members": [{"member": "Sb2Te3 (R-3m)", "note": "The charge in mid-gap is 0 in r²SCAN+rVV10, 0 in HSE06, +2 in rev-vdW-DF2. HSE06's value rests on elemental Nb, and a hybrid is poorly suited to a metal with partly filled d bands.", "r²SCAN+rVV10": -0.23, "HSE06": -0.47, "rev-vdW-DF2": 0.25}, {"member": "BiSbTe3 (P2/m)", "note": "The charge in mid-gap is +1 in r²SCAN+rVV10, 0 in HSE06, +2 in rev-vdW-DF2. HSE06's value rests on elemental Nb, and a hybrid is poorly suited to a metal with partly filled d bands.", "r²SCAN+rVV10": -0.11, "HSE06": -0.35, "rev-vdW-DF2": 0.31}, {"member": "Sb2S3 (Pnma)", "note": "HSE06's value rests on elemental Nb, and a hybrid is poorly suited to a metal with partly filled d bands.", "r²SCAN+rVV10": -1.61, "HSE06": -1.71, "rev-vdW-DF2": -1.21}], "agreement": {"margin": 0.1, "all methods": {"on_each_member's_sign": {"agree": 1, "disagree": 2}, "on_each_pair's_order": {"agree": 2, "disagree": 0, "too_close_to_tell": 1}}, "HSE06 against r²SCAN+rVV10": {"on_each_member's_sign": {"agree": 3, "disagree": 0}, "on_each_pair's_order": {"agree": 3, "disagree": 0}, "mean_difference": -0.193, "mean_absolute_difference_as_percent_of_the_mean_size": 29.7, "mean_absolute_difference_in_changes_between_members_as_percent_of_their_mean_size": 9.3}, "rev-vdW-DF2 against r²SCAN+rVV10": {"on_each_member's_sign": {"agree": 1, "disagree": 2}, "on_each_pair's_order": {"agree": 2, "disagree": 0, "too_close_to_tell": 1}, "mean_difference": 0.433, "mean_absolute_difference_as_percent_of_the_mean_size": 66.7, "mean_absolute_difference_in_changes_between_members_as_percent_of_their_mean_size": 5.3}}}]}